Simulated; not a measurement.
{"formula": "Rb3Lu(PO4)2", "space_group": "P-3m1", "property": "relaxed structure and formation energy", "method": {"name": "r²SCAN", "program": "dft", "known_error": "On oxides and halides in our tests, it missed measured formation enthalpies by 0.07 eV per atom and volumes by 1% on average. Its competing phases and elements may have used one too. Put on one zero, their energies agreed within 0.13 meV per atom in nine of ten, but about one magnetic run in fifty ended in another state."}, "notes": ["The hull is built from a list of measured and predicted phases of these elements, in the same method. Most of those were relaxed by a learned potential and then loosely by DFT, which in a few left the potential's cell as it was.", "A label such as Rb1 counts that element's sites, in the structure's order.", "The formation energy is relative to bcc Rb, hcp Lu (ferromagnetic in r²SCAN, unlike the real metal; the moments lower that metal by about 25 meV per Lu atom), black P (measured enthalpies usually start from red P or else from white P, which lies higher) and O₂ molecules.", "Our list of phases has no other structure of this formula, so none was compared.", "The gap in r²SCAN is typically 20 to 30% too narrow, by our tests."], "caution": "Some of these results are doubtful; see the notes after them.", "structure": {"cell": {"a": 5.644, "c": 8.08}, "sites": [["Rb", "1a", 0, 0, 0], ["Rb", "2d", "1/3", "2/3", 0.2467], ["Lu", "1b", 0, 0, 0.5], ["P", "2d", "1/3", "2/3", 0.7221], ["O", "2d", "1/3", "2/3", 0.9097], ["O", "6i", 0.1841, 0.8159, 0.6563]], "relaxed_in": "r²SCAN", "before_relaxation": {"source": "a calculated one from the Materials Project", "space_group": "P-3m1", "cell": {"a": 5.614, "c": 8.057}, "sites": [["Rb", "1a", 0, 0, 0], ["Rb", "2d", "1/3", "2/3", 0.2445], ["Lu", "1b", 0, 0, 0.5], ["P", "2d", "1/3", "2/3", 0.7201], ["O", "2d", "1/3", "2/3", 0.9079], ["O", "6i", 0.1836, 0.8164, 0.6546]]}}, "values": {"formation_energy_eV_per_atom": -2.784, "energy_above_hull_meV_per_atom": 0, "cohesive_energy_eV_per_atom": 5.36, "band_gap_eV": 5.55, "gap_is_direct": false, "least_direct_gap_eV": 5.75, "density_g_per_cm3": 4.63, "volume_Å3_per_atom": 15.92, "magnetic_order": "none", "dimensions_of_bonding": 3, "is_polar": false, "nearest_neighbours_Å": {"P–O": 1.52, "Lu–O": 2.2, "Rb–O": 2.72}, "neighbours": {"Rb1": "12 O (6 at 3.31 and 6 at 3.34 Å)", "Rb2": "7 O (1 at 2.72 and 6 at 2.93 Å) [3 more O at 3.49 Å]", "Lu": "6 O at 2.20 Å [LuO₆ octahedron]", "P": "4 O (1 at 1.52 and 3 at 1.55 Å)", "O1": "1 P at 1.52 Å and 4 Rb (1 at 2.72 and 3 at 3.34 Å)", "O2": "1 P at 1.55 Å, 1 Lu at 2.20 Å and 3 Rb (2 at 2.93 and 1 at 3.31 Å)"}, "shortest_distances_of_other_pairs_Å": {"Rb–P": 3.27, "Rb–Rb": 3.82, "Rb–Lu": 3.85}, "lowest_mixture_of_other_formulas": [{"formula": "Rb3PO4", "space_group": "Pnma", "share_of_atoms": 0.571, "formation_energy_eV_per_atom": -2.357, "structure_is_from": "the Materials Project"}, {"formula": "LuPO4", "space_group": "I4_1/amd", "share_of_atoms": 0.429, "formation_energy_eV_per_atom": -3.261, "structure_is_from": "the Materials Project"}], "energy_above_that_mixture_meV_per_atom": -39}, "notes_on_the_results": {"notes": ["A learned potential took the relaxation's first steps, and DFT finished it. Its relaxation looked for no distortion of lower symmetry, except any that an order of spins or orbitals brings. A separate calculation of its harmonic phonons, in the same method, gave an imaginary mode. That may mean that the crystal would distort at 0 K. These values are for the structure as given.", "Through its 6 O, Lu shares corners with 6 P. Through its 4 O, P shares corners with 3 Lu. That count leaves out Rb.", "The relaxed crystal is itself among the listed phases, one from the Materials Project, and the Materials Project or the COD lists a sample in its space group.", "No moments survive from a start with parallel spins.", "The band gap is indirect, from K to Γ. The least direct gap lies at a point near k = (0, 0, 0.05). Here k is in the reciprocal axes of the conventional cell."]}, "run_times": {"relaxation_and_ground_state": ["r²SCAN single point, 2 runs (14 atoms): 10 s (48 k-points, spin-polarised) and 15 s (240 k-points) on 4 vCPUs (AMD EPYC).", "r²SCAN relaxation (14 atoms, 48 k-points, 7 steps): 13 s on 4 vCPUs (AMD EPYC).", "r²SCAN single point with band energies, 4 runs (14 atoms, 48 k-points): from 6 s (bands at 6 k-points) to 12 s (bands at 39 k-points) on 4 vCPUs (AMD EPYC), summing to 33 s.", "Together these used 4.7 vCPU-minutes."]}}